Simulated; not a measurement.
{"formula": "Ba2BiZnS5", "space_group": "Cmc2_1", "property": "Bader charges", "method": {"name": "r²SCAN+rVV10, with Bader's analysis of the density", "program": "our DFT code", "known_error": "In our tests on over 100 crystals, our DFT code's and VASP's mean charges of an element differed by 0.01 e in the median, and by about 0.3 e at most, in perchlorates, where our DFT code's match a calculation with all the electrons."}, "notes": ["Sites are numbered by element in the order of the structure's list, and are given only where an element's atoms differ by 0.05 e or more.", "A Bader charge is not an oxidation state: in a salt it's usually smaller, and in an alloy it also counts how the atoms share the space.", "Our own script averages the atoms' charges, and gives any maximum of the density on a bond between two like atoms of a non-metal or metalloid to those atoms.", "Electrons between the atoms, as in an electride, count as an atom's unless the density has a maximum there.", "The values leave out spin–orbit coupling."], "values": {"mean_charges_e": {"Ba": 1.48, "Bi": 1.4, "Zn": 0.91, "S": -1.06}, "charges_of_unlike_sites_e": {"S1": -0.92, "S2": -1.04, "S3": -1.03, "S4": -1.1, "S5": -1.18}, "mean_basin_volumes_Å3": {"Ba": 25.7, "Bi": 21.1, "Zn": 13.2, "S": 29.6}}, "structure": {"cell": {"a": 4.122, "b": 17.657, "c": 12.844}, "sites": [["Ba", "4a", 0, 0.109, 0], ["Ba", "4a", 0, 0.1293, 0.3646], ["Bi", "4a", 0, 0.2038, 0.6637], ["Zn", "4a", 0, 0.4482, 0.2623], ["S", "4a", 0, 0.0394, 0.672], ["S", "4a", 0, 0.2892, 0.0214], ["S", "4a", 0, 0.3143, 0.3127], ["S", "4a", 0, 0.3511, 0.68], ["S", "4a", 0, 0.4926, 0.9199]], "relaxed_in": "r²SCAN+rVV10", "starting_structure": "a calculated one from the Alexandria database"}, "ground_state": {"method": "r²SCAN+rVV10", "program": "our DFT code", "energy_above_hull_meV_per_atom": 95, "magnetic_order": "none"}, "run_times": {"this_property": ["Our DFT code, r²SCAN+rVV10 single point with Bader charges (18 atoms, 180 k-points): 31 s on 16 vCPUs (AMD EPYC)."]}}